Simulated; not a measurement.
{"reaction": "Mg(hfac)2 + H2O → Mg(OH)(hfac) + Hhfac", "what": "Exchange of hfac in bis(hexafluoroacetylacetonato)magnesium with H2O, in the gas", "ligands": {"hfac": "hexafluoroacetylacetonato", "OH": "hydroxo"}, "about": "Each species is calculated as one uncharged molecule in vacuum, in its lowest form found, whatever its form in a real solid, liquid or vapour. Molecules are chosen to fill series, and some have never been made.", "series": ["Exchange of hfac in M(hfac)2 with H2O, in the gas", "Exchange of X in MgX2 with H2O, in the gas"], "method": {"program": "The DFT code, in Gaussian basis sets, with all electrons and scalar relativity (X2C).", "structures": "Shapes, conformers and spins were searched with the learned potential OrbMol-v2. The lowest few of each spin were then relaxed in PBE0-D3(BJ), which also gave the harmonic vibrations. That used x2c-TZVPPall on C and H, and the energies' basis on other atoms.", "energies": "Single points on those structures, each with a search for lower electronic states, in x2c-TZVPPall (quadruple zeta from K on) with added diffuse functions, and with no counterpoise correction. Open shells are unrestricted, and so is a singlet where that lowers it. Each species has the spin that is lowest in ωB97M-V, which is the main method. ωB97M(2) is a double hybrid.", "thermal_terms": "An ideal gas at 1 bar, of rigid rotors with PBE0-D3(BJ)'s unscaled harmonic vibrations. The entropy of modes under about 100 cm⁻¹ is damped by Grimme's formula. Only one conformer counts, so entropies and free energies of floppy molecules are rough. All the methods share these terms, and the spin–orbit shift.", "charges_and_bond_orders": "Intrinsic charges and spin populations come from the DFT code's own form of intrinsic atomic orbitals, and bond orders are Wiberg–Mayer indices in similar orbitals.", "spin_orbit_coupling": "Only degenerate radicals' first-order lowering is counted, from their PBE0 orbitals, or for a free atom from the DFT code's built-in PBE atom."}, "check_against_measurements": "This reaction counts as unchecked, as the check had too few cases like it. On 30 measured exchange enthalpies (nearly all the mean, per ligand, of replacing all of a centre's halides, methyls or hydrides with HF or water), ωB97M-V is off by a mean of 5 kJ/mol (11%), and passes the marks that were set beforehand.", "check_of_the_search": "Of 139 random reactions that were searched again, with 2.5 times the effort and other random starts, 0 of 263 species and 2 of 32 saddles came out over 4 kJ/mol lower. The largest fall in a barrier was 41 kJ/mol (13%). The reaction enthalpies moved by a mean of 0.1 kJ/mol (0.04%). That leaves out 1 whose repeat hadn't ended.", "products_less_reactants": {"enthalpy_at_298_K_kJ_per_mol": {"ωB97M-V": 157.4, "PBE0-D3(BJ)": 158.3, "r²SCAN-D4": 160.2, "ωB97M(2)": 158.0}, "agreement": "The 4 values agree on its sign. They span 3 kJ/mol, or 2% of ωB97M-V's.", "its_parts_kJ_per_mol": {"ωB97M-V electronic energy": 158.7, "spin–orbit shift": 0.0, "PBE0-D3(BJ) zero-point energy": 2.5, "heating to 298 K": -3.8}, "PBE0-D3(BJ)_entropy_at_298_K_J_per_mol_K": 70, "ωB97M-V_Gibbs_energy_at_1_bar_kJ_per_mol": {"298 K": 137, "500 K": 120, "700 K": 103}, "D3(BJ)_dispersion's_part_of_PBE0's_value_kJ_per_mol": 6.2}, "barrier": {"path": "One step, in the reactant's spin, in which one molecule of the co-reactant binds to the centre, and passes a hydrogen to the leaving ligand's donor atom. No other mechanism was searched, and one may be faster. Any complex of the two reactants isn't calculated here. Where a Lewis acid meets a base such as NH3 or H2O, the barrier from their complex can be higher by 100 kJ/mol or more.", "no_result": "In 32 tries the learned potential OrbMol-v2 found no saddle point that joins these reactants and products. That doesn't show that there is none."}, "species": [{"species": "Mg(hfac)2", "name": "bis(hexafluoroacetylacetonato)magnesium", "formula": "C10H2F12MgO4", "spin": "singlet", "starts_relaxed": {"by the learned potential": 32, "by DFT, until clearly higher": 3}, "in_PBE0-D3(BJ)": {"bonds_to_the_centre": [{"ligand": "hfac", "count": 2, "binds": "by 2 of its 2 possible donor atoms", "distances_Å": {"Mg–O": [1.95, 1.95]}, "sum_of_those_bonds'_orders": 0.31, "ligand's_intrinsic_charge_e": -0.84}], "angles_degrees": {"O–Mg–O": [91, 119, 120]}, "centre's_charge_e": {"intrinsic": 1.67, "Bader": 1.78}, "dipole_moment_D": 0.02, "highest_filled_level_eV": -8.35, "orbital_gap_eV": 5.12, "zero_point_energy_kJ_per_mol": 356.6, "entropy_at_298_K_J_per_mol_K": 709, "strongest_harmonic_infrared_bands_[cm⁻¹,km/mol]": [[1203, 853], [1243, 1044], [1281, 956], [1548, 819], [1703, 925]], "atoms_Å": "Mg 0.000 0.000 0.000; F 3.969 2.369 -0.032; C 4.088 1.088 -0.374; F 5.225 0.626 0.144; F 4.179 1.016 -1.701; C 2.857 0.301 0.107; O 1.773 0.726 -0.359; C 3.043 -0.770 0.978; C 1.966 -1.521 1.445; C 2.239 -2.690 2.406; F 1.599 -2.489 3.556; F 3.535 -2.840 2.675; F 1.794 -3.827 1.873; O 0.752 -1.363 1.174; H 4.039 -1.022 1.298; F -4.625 2.484 0.402; C -3.428 2.317 0.961; F -2.834 3.507 1.029; F -3.610 1.869 2.202; C -2.540 1.334 0.178; O -1.406 1.167 0.682; C -3.052 0.740 -0.974; C -2.296 -0.159 -1.723; C -2.919 -0.779 -2.985; F -2.949 -2.105 -2.870; F -2.183 -0.469 -4.051; F -4.163 -0.355 -3.204; O -1.126 -0.545 -1.495; H -4.053 0.981 -1.291"}}, {"species": "H2O", "name": "water", "formula": "H2O", "smiles": "O", "spin": "singlet"}, {"species": "Mg(OH)(hfac)", "name": "(hexafluoroacetylacetonato)(hydroxo)magnesium", "formula": "C5H2F6MgO3", "spin": "singlet", "starts_relaxed": {"by the learned potential": 32, "by DFT, until clearly higher": 3}, "in_PBE0-D3(BJ)": {"bonds_to_the_centre": [{"ligand": "OH", "count": 1, "distances_Å": {"Mg–O": 1.781}, "bond_order": 0.33, "relaxed_force_constant_N_per_m": 230, "ligand's_intrinsic_charge_e": -0.87}, {"ligand": "hfac", "count": 1, "binds": "by 2 of its 2 possible donor atoms", "distances_Å": {"Mg–O": [1.952, 1.954]}, "sum_of_those_bonds'_orders": 0.31, "ligand's_intrinsic_charge_e": -0.84}], "angles_degrees": {"O–Mg–O": [90, 132, 138]}, "centre's_charge_e": {"intrinsic": 1.71, "Bader": 1.77}, "dipole_moment_D": 1.61, "highest_filled_level_eV": -7.83, "orbital_gap_eV": 4.61, "zero_point_energy_kJ_per_mol": 210.8, "entropy_at_298_K_J_per_mol_K": 520, "strongest_harmonic_infrared_bands_[cm⁻¹,km/mol]": [[1204, 507], [1244, 498], [1280, 479], [1544, 427], [1710, 396]], "atoms_Å": "Mg 0.000 0.000 0.000; O -0.105 0.761 -1.607; H -0.386 1.554 -2.043; F 2.549 -3.608 1.380; C 1.298 -3.611 1.835; F 0.584 -4.455 1.094; F 1.314 -4.070 3.086; C 0.704 -2.196 1.734; O 0.671 -1.743 0.565; C 0.271 -1.563 2.897; C -0.273 -0.282 2.860; C -0.734 0.368 4.176; F -0.066 1.502 4.377; F -0.538 -0.421 5.231; F -2.033 0.653 4.108; O -0.444 0.442 1.851; H 0.359 -2.074 3.841"}}, {"species": "Hhfac", "name": "hexafluoroacetylacetone (enol)", "formula": "C5H2F6O2", "smiles": "O=C(/C=C(\\O)C(F)(F)F)C(F)(F)F", "spin": "singlet"}], "run_times": ["search over shapes, conformers and spins, with the learned potential OrbMol-v2, 4 runs (3 to 29 atoms): 13 to 226 s each on 4 vCPUs (AMD EPYC, Intel Xeon).", "PBE0-D3(BJ) relaxations and vibrations, in the DFT code (29 atoms): 1,011 s on 16 vCPUs (AMD EPYC).", "single points in four functionals, with PBE0's charges and bond orders, in the DFT code (29 atoms): 296 s on 16 vCPUs (AMD EPYC).", "PBE0-D3(BJ) relaxations and vibrations, in the DFT code (3 atoms): 7 s on 4 vCPUs (AMD EPYC).", "single points in four functionals, with PBE0's charges and bond orders, in the DFT code (3 atoms): 13 s on 4 vCPUs (AMD EPYC).", "PBE0-D3(BJ) relaxations and vibrations, in the DFT code, 2 runs (15 to 17 atoms): 81 to 567 s each on 8 vCPUs (AMD EPYC).", "single points in four functionals, with PBE0's charges and bond orders, in the DFT code, 2 runs (15 to 17 atoms): 58 to 206 s each on 8 vCPUs (AMD EPYC).", "search for the saddle point, with the learned potential OrbMol-v2 (32 atoms): 1,129 s on 4 vCPUs (AMD EPYC)."]}